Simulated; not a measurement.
{"formula": "In3V2F9", "space_group": "R-3c", "property": "refractive index and optical absorption", "method": {"name": "r²SCAN+U by independent particles, moved to HSE06's gap, without excitons, local fields, phonons or spin–orbit coupling", "program": "dft", "known_error": "We have no test on magnets, and in our tests on 54 other crystals with direct gaps over 1.2 eV, it missed the refractive index measured below the gap by 3% on average."}, "notes": ["In a magnet one shift for all transitions is crude, and those within an ion's own shell, which colour many such crystals, are missing.", "Spin–orbit coupling, which is left out, may change the gap and this spectrum.", "The onsets share the error of HSE06's gap. In our tests on 44 magnetic insulators of 3d metals, HSE06 missed the measured gap, mostly an edge of absorption, by 0.7 eV on average, and was usually too wide.", "Coordinates of k are in the reciprocal axes of the conventional cell.", "The remaining notes are on the crystal's structure and ground state.", "In our tests on five chlorides and bromides, the gap in r²SCAN with a U was up to 1.5 eV too narrow. We have tested no fluoride, whose gap may be several eV too narrow.", "r²SCAN+U can choose the wrong magnetic order, or give one to a crystal that really has none."], "values": {"refractive_index_at_long_wavelengths": 1.77, "electronic_permittivity": 3.13, "refractive_index_at_589_nm": 1.81, "refractive_index_at_589_nm_by_polarisation": {"across c": 1.81, "along c": 1.8}, "birefringence_at_long_wavelengths": 0.013, "birefringence_at_589_nm": 0.011, "abbe_number": 25, "onset_of_direct_absorption_at_1_per_μm_eV": 3.36, "onset_above_band_gap_eV": 0.03, "onset_of_direct_absorption_at_10_per_μm_eV": 5.46, "direct_absorption_at_589_nm_per_μm": 0, "efficiency_of_an_ideal_solar_cell_0.5_μm_thick_by_direct_absorption_percent": 0.6}, "structure": {"cell": {"a": 10.607, "c": 14.456}, "sites": [["In", "18e", 0.3792, 0, 0.25], ["V", "12c", 0, 0, 0.1514], ["F", "18e", 0.864, 0, 0.25], ["F", "36f", 0.0137, 0.1623, 0.0876]], "relaxed_in": "r²SCAN+U (U = 1 eV on V)", "starting_structure": "a calculated one from the Alexandria database"}, "ground_state": {"method": "r²SCAN+U", "program": "dft", "energy_above_hull_meV_per_atom": 103, "magnetic_order": "antiferromagnetic"}, "notes_on_the_results": {"notes": ["Every transition is moved up by 1.59 eV, which makes the least direct gap 3.35 eV, as in HSE06. That is also its band gap, to within 0.02 eV.", "The transition across r²SCAN+U's least direct gap, at a point near k = (0.25, 0, 0.79), is forbidden or nearly so: its Kane energy 2|p|²/m is under 0.01 eV. The first transition at that point whose mean Kane energy is 1 eV or more lies 2.23 eV higher.", "The polarisations' onsets lie close together: their spread, from where one reaches 1 per μm to where all do, is 0.07 eV.", "Up to 10 eV, the mean ε₂, smoothed by 0.1 eV, has peaks of 0.43 at 4.3 eV and 4.4 at 7.2 eV."]}, "run_times": {"this_property": ["HSE06 single point with band energies (28 atoms, 3×3×3 k-mesh, bands at 6 k-points, spin-polarised): 1.7 min on 16 vCPUs (AMD EPYC).", "r²SCAN+U single point with independent-particle optics (28 atoms, 108 k-points, 243 bands, k·p interpolation between the k-points, spin-polarised): 82 s on 16 vCPUs (AMD EPYC).", "r²SCAN+U single point with independent-particle optics (28 atoms, 108 k-points, 1 k-point for the optics, 62 empty bands, spin-polarised): 56 s on 16 vCPUs (AMD EPYC).", "Together these used 65 vCPU-minutes."]}}